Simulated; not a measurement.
{"formula": "Ca2ZrPt3Si4", "space_group": "P-4m2", "property": "electric field gradients and quadrupole couplings", "method": {"name": "r²SCAN", "program": "dft", "known_error": "These runs use's own PAW data, which differ from the ground state's."}, "notes": ["The gradients are for atoms at rest. Vzz is the tensor's principal value of largest size. A coupling is the size of eQVzz/h, for the isotope's tabulated quadrupole moment Q (Stone, IAEA, INDC(NDS)-0833, 2021). A site's number counts its element's sites in the structure's order.", "Spin–orbit coupling is left out, which can move the gradients at and beside Pt. In our tests it moved some heavy elements' by next to nothing, and Bi's in Bi₂Se₃ by over half."], "caution": "Some of these results are doubtful; see the notes after them.", "values": {"sites": {"Ca": {"Vzz_1e21_V_per_m2": 1.22, "asymmetry": 0.6, "isotope": "43Ca", "quadrupole_coupling_size_MHz": 1.2, "highest_NQR_line_MHz": 0.248}, "Zr": {"Vzz_1e21_V_per_m2": 3.08, "asymmetry": 0.0, "isotope": "91Zr", "quadrupole_coupling_size_MHz": 13.1, "highest_NQR_line_MHz": 3.93}, "Pt1": {"Vzz_1e21_V_per_m2": 5.84, "asymmetry": 0.0, "Vzz_axis": "along c"}, "Pt2": {"Vzz_1e21_V_per_m2": -11.2, "asymmetry": 0.48, "Vzz_axis": "along c (towards a neighbouring Si)"}, "Si1": {"Vzz_1e21_V_per_m2": -2.33, "asymmetry": 0.0}, "Si2": {"Vzz_1e21_V_per_m2": -3.12, "asymmetry": 0.0}, "Si3": {"Vzz_1e21_V_per_m2": -5.15, "asymmetry": 0.93}}}, "structure": {"cell": {"a": 4.153, "c": 10.721}, "sites": [["Ca", "2g", 0, 0.5, 0.2605], ["Zr", "1a", 0, 0, 0], ["Pt", "1b", 0.5, 0.5, 0], ["Pt", "2g", 0, 0.5, 0.6173], ["Si", "1c", 0.5, 0.5, 0.5], ["Si", "1d", 0, 0, 0.5], ["Si", "2g", 0, 0.5, 0.8454]], "relaxed_in": "r²SCAN", "starting_structure": "a calculated one from the Alexandria database"}, "ground_state": {"method": "r²SCAN", "program": "dft", "energy_above_hull_meV_per_atom": 108, "magnetic_order": "none"}, "notes_on_the_results": {"notes": ["By Löwdin's projections in the DFT code, Pt1's d orbitals hold 8.92 electrons, and dxy + dx²−y² − (dxz + dyz)/2 − dz² is −0.03, with z along the axis of Vzz; Pt2's d orbitals hold 8.96 electrons, and dxy + dx²−y² − (dxz + dyz)/2 − dz² is −0.05, with z along the axis of Vzz. These counts move charge from anions to cations, so they compare only between sites with like neighbours, and to about 0.03 electron. A positive imbalance makes Vzz more positive, but uneven p orbitals, which aren't counted, often outweigh it.", "The gradient at Pt1 and Pt2 is what is left of large parts that cancel.", "At Ca, Zr, Si1, Si2 and Si3, a coarser mesh of k-points may change the gradient by up to a quarter, or by 0.04 × 10²¹ V/m² where it is small.", "We haven't compared a gradient at Pt1 and Pt2 with measurement, so the known error doesn't cover it.", "Where the asymmetry is near 1, Vzz's sign and axis say little."]}, "run_times": {"this_property": ["r²SCAN single point with electric field gradients (10 atoms, 2,250 k-points): 1.7 min on 4 vCPUs (Intel Xeon).", "r²SCAN single point with electric field gradients on a coarser k-mesh as a check (10 atoms, 968 k-points): 70 s on 4 vCPUs (Intel Xeon).", "r²SCAN single point (10 atoms, 486 k-points): 67 s on 4 vCPUs (Intel Xeon).", "Together these used 16 vCPU-minutes."]}}